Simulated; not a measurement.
{"formula": "Bi4Se3", "space_group": "R-3m", "property": "Seebeck coefficient against doping and temperature", "of": {"carriers": "electrons"}, "method": {"name": "Boltzmann equation at a constant relaxation time, on r²SCAN's bands with spin–orbit coupling and without rVV10", "program": "The DFT code and BoltzTraP2 26.3.1", "known_error": "In our tests on six undoped semimetals at 300 K, it had the wrong sign in four, and missed the measured coefficients by 9 to 177 μV/K. Our only test on a doped crystal whose bands overlap by over 0.1 eV in r²SCAN was Cu₃SbSe₄, which is really a semiconductor, and there it missed measured coefficients by up to 340 μV/K. Our checks add no k-points between the lines that a note describes, so a value can occasionally be off by several times what they show, above all where many bands cross near an edge, as in a supercell."}, "notes": ["Each mass is that of one parabolic band with as many electrons and the same conductivity or Seebeck coefficient. Those are of the electrons alone, and count the undoped crystal's own among them.", "The values without an axis are for grains of all orientations side by side.", "While one sign of carrier conducts, the coefficient depends on how the relaxation time changes with energy, and not on its length. The second set of values has scattering in proportion to the density of states, which in doped crystals missed measurements by more, nearly always falling short, and sometimes had the wrong sign. Among undoped semimetals it had the measured sign in CoSi, NbP, NbAs and TaAs, but on r²SCAN's bands not in Fe₂VAl.", "Doping only moves the Fermi level in the static crystal's bands, which is crude at 10²¹ per cm³. Phonon drag and polarons are left out, and whether the crystal can be so doped or so heated isn't calculated."], "caution": "Some of these results are doubtful; see the notes after them.", "structure": {"cell": {"a": 4.269, "c": 40.78}, "sites": [["Bi", "6c", 0, 0, 0.1456], ["Bi", "6c", 0, 0, 0.2879], ["Se", "3a", 0, 0, 0], ["Se", "6c", 0, 0, 0.4156]], "relaxed_in": "r²SCAN+rVV10", "starting_structure": "a measured one from the Crystallography Open Database"}, "values": {"net_doping_per_cm3": [1e+18, 1e+19, 1e+20, 1e+21], "seebeck_coefficient_microvolt_per_K": {"300 K": [-48, -49, -47, -28], "600 K": [-75, -76, -79, -47], "900 K": [-74, -75, -83, -63]}, "seebeck_coefficient_with_scattering_by_density_of_states_microvolt_per_K": {"300 K": [10, 10, 10, 27], "600 K": [13, 13, 18, 36], "900 K": [3, 4, 12, 38]}, "seebeck_coefficient_by_axis_microvolt_per_K": {"a": {"300 K": [-42, -42, -43, -28], "600 K": [-64, -65, -71, -46], "900 K": [-62, -63, -73, -61]}, "c": {"300 K": [-78, -77, -65, -28], "600 K": [-125, -124, -112, -50], "900 K": [-131, -131, -128, -70]}}, "conductivity_over_relaxation_time_1e18_per_ohm_m_s": {"300 K": [33, 34, 43, 99], "600 K": [33, 33, 41, 89], "900 K": [35, 36, 40, 80]}, "conductivity_over_relaxation_time_by_axis_1e18_per_ohm_m_s": {"a": {"300 K": [41, 42, 52, 110], "600 K": [41, 41, 49, 100], "900 K": [44, 45, 49, 93]}, "c": {"300 K": [17, 18, 26, 69], "600 K": [17, 17, 23, 61], "900 K": [18, 18, 22, 53]}}, "undoped_seebeck_coefficient_microvolt_per_K": {"300 K": -48, "600 K": -75, "900 K": -74}, "undoped_seebeck_coefficient_with_scattering_by_density_of_states_microvolt_per_K": {"300 K": 10, "600 K": 13, "900 K": 3}, "undoped_seebeck_coefficient_by_axis_microvolt_per_K": {"a": {"300 K": -42, "600 K": -64, "900 K": -62}, "c": {"300 K": -78, "600 K": -126, "900 K": -131}}, "undoped_conductivity_over_relaxation_time_1e18_per_ohm_m_s": {"300 K": 33, "600 K": 33, "900 K": 35}, "undoped_conductivity_over_relaxation_time_by_axis_1e18_per_ohm_m_s": {"a": {"300 K": 41, "600 K": 41, "900 K": 44}, "c": {"300 K": 17, "600 K": 17, "900 K": 18}}, "undoped_carriers_of_each_sign_per_cm3": {"300 K": 9.5e+19, "600 K": 1.2e+20, "900 K": 1.7e+20}, "fermi_level_above_the_conduction_band_bottom_eV": {"300 K": [0.11, 0.12, 0.16, 0.31], "600 K": [0.09, 0.09, 0.13, 0.29], "900 K": [0.06, 0.07, 0.1, 0.27]}, "conductivity_mass_in_electron_masses": {"300 K": [0.13, 0.13, 0.15, 0.3], "600 K": [0.17, 0.17, 0.19, 0.35], "900 K": [0.23, 0.24, 0.25, 0.4]}, "seebeck_mass_in_electron_masses": {"300 K": [0.64, 0.65, 0.75, 1.1], "600 K": [0.77, 0.77, 0.83, 0.97], "900 K": [0.88, 0.88, 0.9, 0.94]}, "highest_power_factor_over_relaxation_time_1e10_W_per_m_K2_s": {"300 K": 11, "600 K": 30, "900 K": 39}, "doping_at_that_power_factor_per_cm3": {"300 K": 5e+20, "600 K": 3e+20, "900 K": 5e+20}, "seebeck_coefficient_at_that_power_factor_microvolt_per_K": {"300 K": -38, "600 K": -72, "900 K": -81}, "overlap_of_these_bands_eV": 0.53}, "ground_state": {"method": "r²SCAN+rVV10", "program": "dft", "energy_above_hull_meV_per_atom": 5, "magnetic_order": "none"}, "notes_on_the_results": {"notes": ["The undoped crystal's own electrons and holes change the coefficient by 10 μV/K or more up to 10²⁰ per cm³ at 300 K, up to 10²¹ at 600 K and up to 10²¹ at 900 K, and the second set's often at heavier doping and lower temperature too. Those values hang on the overlap, and on giving electrons and holes the same relaxation time. r²SCAN can close a real gap. HSE06 gives these bands no gap.", "The bands have an overlap of 0.53 eV, against an overlap of 0.05 eV without spin–orbit coupling. A narrow gap or an overlap can change much with the method, and these results with it.", "The sums count the calculated bands' states within 1.2 eV of the band edges, with BoltzTraP2's limit on the Fermi function's argument (fd._FD_XMAX) set to 60. For the second set, our script finds the mean squared velocity at each energy in bins of 0.005 meV, on up to eight randomly shifted k-meshes.", "BoltzTraP2 interpolated the bands from 4,409 k-points that symmetry leaves distinct, and misses further points near the edges by about 1 meV. The crystal's lattice planes lie up to 13.6 Å apart, so each k-point near a band edge was put on a line of 16 across the zone, at right angles to those planes. As a check, the sums were repeated with lines of half as many, and with a Fourier series that is smoother from one line to the next, and on a coarser mesh of the interpolated bands, each time with other random shifts. That changes the given tables of Seebeck coefficients and conductivities by 1% or less, with a coefficient's size taken as at least 86 μV/K and at most 500.", "If the real crystal has a gap, even HSE06 may leave it too narrow or closed, since the structure was relaxed without one, which can move the bonds that set it.", "The undoped values hang on the overlap, and the coefficient above all on the assumption that electrons and holes have the same relaxation time. At 300, 600 and 900 K the two sets disagree even in its sign, so the bands alone don't settle it.", "The highest power factor is sought among the dopings of 10¹⁷ to 10²¹ per cm³ that give the coefficient the carriers' own sign, and leave the Fermi level within 0.5 eV of the overlap. At 300, 600 and 900 K its coefficient is under 100 μV/K in size, so the carriers' own conduction of heat would leave a poor thermoelectric.", "The remaining notes are on the crystal's structure and ground state.", "The ground state's bands, in r²SCAN+rVV10, touch or overlap only slightly, and that functional can close a real gap."]}, "run_times": {"this_property": ["r²SCAN single point, 3 runs (7 atoms): from 4 s (64 k-points) to 12 s (432 k-points) on 4 vCPUs (AMD EPYC), summing to 24 s.", "r²SCAN single point with band energies, 3 runs (7 atoms, 256 k-points): from 14 s (bands at 37 k-points) to 23 s (bands at 113 k-points) on 4 vCPUs (AMD EPYC), summing to 52 s.", "r²SCAN single point with band energies (7 atoms, 256 k-points, bands at 342 k-points): 21 s on 16 vCPUs (AMD EPYC).", "r²SCAN+SOC single point with band energies, 20 runs (7 atoms, 256 k-points): from 39 s (bands at 24 k-points) to 11 min (bands at 235 k-points) on 16 vCPUs, summing to 1.7 h.", "BoltzTraP2, band interpolation and Boltzmann transport, 4 runs (7 atoms, 7 bands): from 70 s (2,213 irreducible k-points) to 3.3 min (4,409 irreducible k-points) on 4 vCPUs, summing to 10 min.", "Together these used 28 vCPU-hours."]}}